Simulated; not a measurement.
{"formula": "Ca2Ir3Si5", "space_group": "C2/c", "property": "electric field gradients and quadrupole couplings", "method": {"name": "r²SCAN", "program": "dft", "known_error": "These runs use's own PAW data, which differ from the ground state's."}, "notes": ["The gradients are for atoms at rest. Vzz is the tensor's principal value of largest size. A coupling is the size of eQVzz/h, for the isotope's tabulated quadrupole moment Q (Stone, IAEA, INDC(NDS)-0833, 2021). A site's number counts its element's sites in the structure's order.", "Spin–orbit coupling is left out, which can move the gradients at and beside Ir. In our tests it moved some heavy elements' by next to nothing, and Bi's in Bi₂Se₃ by over half."], "caution": "Some of these results are doubtful; see the notes after them.", "structure": {"cell": {"a": 11.072, "b": 11.917, "c": 5.697, "beta": 118.36}, "sites": [["Ca", "8f", 0.2324, 0.1342, 0.2415], ["Ir", "4e", 0, 0.504, 0.25], ["Ir", "8f", 0.101, 0.1408, 0.6275], ["Si", "4e", 0, 0.0106, 0.25], ["Si", "4e", 0, 0.2747, 0.25], ["Si", "4e", 0, 0.7103, 0.25], ["Si", "8f", 0.1628, 0.3983, 0.1654]], "relaxed_in": "r²SCAN", "starting_structure": "a calculated one from the Alexandria database"}, "values": {"sites": {"Ca": {"Vzz_1e21_V_per_m2": 0.91, "asymmetry": 0.9, "isotope": "43Ca", "quadrupole_coupling_size_MHz": 0.899, "highest_NQR_line_MHz": 0.176}, "Ir1": {"Vzz_1e21_V_per_m2": 13.8, "asymmetry": 0.94, "Vzz_axis": "along b (towards a neighbouring Si)", "isotope": "191Ir", "quadrupole_coupling_size_MHz": 271, "highest_NQR_line_MHz": 154}, "Ir2": {"Vzz_1e21_V_per_m2": -9.86, "asymmetry": 0.31, "Vzz_axis": "at 57° to its shortest bond (to Si)", "isotope": "191Ir", "quadrupole_coupling_size_MHz": 195, "highest_NQR_line_MHz": 98.9}, "Si1": {"Vzz_1e21_V_per_m2": -3.91, "asymmetry": 0.33}, "Si2": {"Vzz_1e21_V_per_m2": -2.68, "asymmetry": 0.05}, "Si3": {"Vzz_1e21_V_per_m2": 4.94, "asymmetry": 0.66}, "Si4": {"Vzz_1e21_V_per_m2": -4.38, "asymmetry": 0.1}}}, "ground_state": {"method": "r²SCAN", "program": "dft", "energy_above_hull_meV_per_atom": 0, "magnetic_order": "none"}, "notes_on_the_results": {"notes": ["By Löwdin's projections in the DFT code, Ir1's d orbitals hold 8.07 electrons, and dxy + dx²−y² − (dxz + dyz)/2 − dz² is +0.08, with z along the axis of Vzz; Ir2's d orbitals hold 8.15 electrons, and dxy + dx²−y² − (dxz + dyz)/2 − dz² is +0.13, with z along the axis of Vzz. These counts move charge from anions to cations, so they compare only between sites with like neighbours, and to about 0.03 electron. A positive imbalance makes Vzz more positive, but uneven p orbitals, which aren't counted, often outweigh it.", "The gradient at Ir1 and Ir2 is less sure than the known error says.", "At Ca, Si1, Si2, Si3 and Si4, a coarser mesh of k-points may change the gradient by up to a quarter, or by 0.04 × 10²¹ V/m² where it is small.", "Where the asymmetry is near 1, Vzz's sign and axis say little."]}, "run_times": {"this_property": ["r²SCAN single point with electric field gradients (20 atoms, 576 k-points): 62 s on 16 vCPUs (Intel Xeon).", "r²SCAN single point with electric field gradients on a coarser k-mesh as a check (20 atoms, 288 k-points): 67 s on 4 vCPUs (Intel Xeon).", "r²SCAN single point (20 atoms, 288 k-points): 25 s on 16 vCPUs (AMD EPYC).", "Together these used 28 vCPU-minutes."]}}